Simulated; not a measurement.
{"formula": "HfP2O6F2", "space_group": "P-3m1", "property": "effective masses", "method": {"name": "r²SCAN+rVV10 without spin–orbit coupling or phonons, as the bare bands' conductivity masses, averaged over each edge's carriers at 300 K", "program": "The DFT code and BoltzTraP2 26.3.1", "known_error": "In our tests against HSE06 with spin–orbit coupling, r²SCAN's mean masses were 8% off for the electrons of 12 semiconductors and 13% off for the holes of nine, which were mostly too light."}, "notes": ["A carrier's mass is the harmonic mean over directions.", "The distance to the next band is the least at one k-point, among the states within 0.1 eV of the edge.", "Values are capped at 50 mₑ. A heavier mass is only rough, and the interpolation's noise can make it far too light.", "The remaining notes are on the crystal's structure and ground state.", "The gap in r²SCAN+rVV10 is typically 20 to 30% too narrow, by our tests."], "structure": {"cell": {"a": 5.431, "c": 5.721}, "sites": [["Hf", "1a", 0, 0, 0], ["P", "2d", "1/3", "2/3", 0.275], ["O", "6i", 0.1788, 0.8212, 0.2051], ["F", "2d", "1/3", "2/3", 0.5456]], "relaxed_in": "r²SCAN+rVV10", "starting_structure": "a calculated one from the Open Quantum Materials Database"}, "values": {"electron_mass_mₑ": 1.0, "electron_masses_by_direction_mₑ": {"in the ab plane": 0.7, "along c": 9.0}, "electron_density_of_states_mass_mₑ": 1.5, "effective_density_of_conduction_states_at_300_K_per_cm3": 4.6e+19, "conduction_bottom_at": "Γ", "distance_to_the_next_conduction_band_eV": 0.54, "hole_mass_mₑ": 2.4, "hole_masses_by_direction_mₑ": {"in the ab plane": 1.6, "along c": "over 50"}, "hole_density_of_states_mass_mₑ": 3.8, "effective_density_of_valence_states_at_300_K_per_cm3": 1.8e+20, "valence_top_at": "Γ", "distance_to_the_next_valence_band_eV": 0.34}, "ground_state": {"method": "r²SCAN+rVV10", "program": "dft", "energy_above_hull_meV_per_atom": 0, "magnetic_order": "none"}, "notes_on_the_results": {"notes": ["Holes, whose edge lies at Γ: 1.64 mₑ in the ab plane and 56 along c, with a harmonic mean of 2.43. Their density-of-states mass, with all bands and valleys, is 3.75 mₑ. At the edge's own wavevector, the next band lies 0.41 eV lower. Among the states within 0.1 eV of the edge, that vertical distance falls to about 0.34 eV."]}, "run_times": {"this_property": ["r²SCAN+rVV10 single point with band energies, 2 runs (11 atoms, 72 k-points): 11 s (bands at 55 k-points) and 13 s (bands at 88 k-points) on 4 vCPUs (AMD EPYC).", "r²SCAN+rVV10 single point with band energies, 3 runs (11 atoms, 72 k-points): from 7 s (bands at 320 k-points) to 11 s (bands at 145 k-points) on 16 vCPUs (AMD EPYC), summing to 27 s.", "BoltzTraP2, band interpolation and Boltzmann transport (11 atoms, 3 bands, 268 irreducible k-points): 5 s on 4 vCPUs (Intel Xeon).", "Together these used 9.1 vCPU-minutes."]}}